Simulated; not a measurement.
{"film": "amorphous InGaZnO₄ of low density (5.53 g/cm³)", "defect": "an added H₂ molecule", "series": "H₂ molecules in amorphous InGaZnO₄ of low density (5.53 g/cm³), from site to site", "method": "Plane-wave PAW DFT in our DFT code, at the one k-point (¼, ¼, ¼) and at the film's own fixed lattice. r²SCAN found the structures, with the middle of a smooth cutoff at 330 eV in the searches and then at 540 eV. HSE06, DD-PBE0 and HISS are single points at those structures, at 510 eV. DD-PBE0 has 1/ε∞ = 0.292 of exact exchange, by the film's calculated ε∞, and HISS is a double range-separated hybrid. An even number of electrons was relaxed without spin, and then tested for a lower magnetic state in r²SCAN, but in the hybrids only at saddles with a narrow gap. \"HSE06, relaxed\" is no single point, but has each structure converged again in HSE06. At each charge DFT relaxed starting structures about the site, and for a full shell that stayed there a learned potential proposed more. The lowest form at the site was taken, which needn't be the lowest in the cell. Where hops were searched, it then settled, step by step, into any lower minimum that it reaches with its electrons kept, either over less than 0.2 eV or, if that minimum is no hop away, by a way no higher than its lowest hop. Values are for the settled form unless they say otherwise. Only intact H₂ was searched, and a split pair may lie lower. Its turning is treated as a harmonic vibration, which is crude in a wide void. A formation energy has the Fermi level at the conduction edge, counts O from ½O₂ and H from ½H₂ at rest, and has Kumagai and Oba's correction for a charge's images. A level (q/q′) is the Fermi level at which those charges tie. Levels are counted from the same method's conduction edge in the perfect cell, with its atoms at rest, so a negative one is in the gap and a positive one in the band. That edge is at Γ, from a 2×2×2 mesh. Electrons that spread over more than a quarter of the atoms are the band's, and give no value. Atoms' shares and charges, lengths and harmonic wavenumbers are r²SCAN's. A free energy adds the ideal gas and three modes for each atom that comes or goes, and no other change in the film's vibrations or edges. To see whether the glass itself had relaxed, each full shell's form was undone, with any missing O put back in the best of up to 25 holes. A form one hop away wasn't, and may include such a gain. It's the end of one of the lowest few hops, and others may end lower. In, Ga and Zn count as bonded to O within 2.65, 2.35 and 2.5 Å, and to H within 2.45, 2.2 and 2.25. A bond to O is broken or made if it passes that by 0.15 Å on both sides. Coordinates are in Å from the O, the vacant site, the H or the middle of two H.", "film's_making": "The film is modelled by 8 cubic, periodic and stoichiometric cells of 168 atoms, with no surface and no hydrogen of their own. A learned potential cooled each from a melt, at 10 K/ps from 1,900 to 700 K, in a swollen box that it then released, which left it less dense, with wider voids. r²SCAN relaxed the cells to zero pressure, though a cube keeps a shear stress of about 1 GPa, and aged them: it put a vacancy (neutral, and +2) or a proton at each O, or a hydride beside each metal atom, relaxed, undid that and relaxed again, and kept any form that was over 0.04 eV lower with no O–O or metal–metal bond. A wider search can still find lower ones. A sputtered or ALD film isn't made so, and its structure may differ.", "known_errors": "At 34 sites r²SCAN's search was repeated with twice the effort and another seed. Of their 60 forms, 49 kept their energy within 0.05 eV. Seven came out lower, by up to 0.4 eV (about 30% of r²SCAN's gap), and four higher, by up to 0.75. Forms in five compositions were relaxed again in cells eight times as large, in r²SCAN at the lower cutoff and with no new search. Some bare vacancies then gave their electrons to the band, and fell by 0.4 to 1.5 eV (30% of r²SCAN's gap or more), so the small cell can hold forms that a film wouldn't. They were all three neutral ones whose filled level lay within 0.3 eV of the conduction edge, three of 13 from there to 0.7, and seven of nine at +1 within 0.6, but none of 13 deeper forms. With electrons kept at the defect, 39 levels moved by 0.05 eV (root mean square; 4% of that gap), and 81 formation energies by 0.06, but 20 others, in which more than five atoms move over 0.5 Å, by 0.18 (15%). At the same structures, 16 r²SCAN levels differed in VASP by 0.04 eV, and 40 formation energies by 0.07 (root mean squares; 3 and 5% of the gap). From each method's conduction edge, 29 levels lay on average 0.57 eV higher in r²SCAN than in the RPA with G₀W₀'s edge, and 0.40 higher in HSE06 (19 and 14% of G₀W₀'s gap). DD-PBE0's and HISS's differed from the RPA's by 2 and 5% of it (root mean squares), though their gaps are 17% wider.", "lab_check": "We found no measured energy of H₂ in such a film, so that is unchecked. In crystalline ZnO, r²SCAN's harmonic H–H stretch was 1.4% under the one that measured lines imply.", "cell": {"atoms": "In24 Ga24 Zn24 O96", "side_Å": 13.13, "film's_density_g/cm³": 5.53}, "site": "cell 3, site 116, an O that was chosen beside its cell's widest void", "cell's_gap_eV": {"r²SCAN": 1.5, "HSE06": 2.61, "DD-PBE0": 3.72, "HISS": 3.56, "HSE06, relaxed": 2.78}, "charges": [{"charge": "0", "starting_structures": "33, of which 2 went to another place or bonding", "hydrogen_is": "one H on metal and a hydroxyl", "hydrogen": [{"nearest_O_Å": 0.983, "next_O_Å": 1.66, "between_those_O_Å": 2.54, "nearest_O's_metals": "Ga at 1.88 Å (4 O), Zn at 2.00 Å (3 O)", "other_H_Å": 3.447, "Bader_charge_e": 0.61}, {"nearest_O_Å": 2.762, "its_metals": "Zn at 1.66 Å (3 O), Zn at 1.68 Å (3 O)", "other_H_Å": 3.447, "Bader_charge_e": -0.41}], "from_the_chosen_site_Å": 0.81, "film's_change": {"furthest_move": "Zn by 1.58 Å", "move_over_0.5_Å": "5 Zn and 3 O", "bonds_broken": "3 Zn–O", "bonds_made": "4 Zn–O"}, "atoms_within_3.5_Å_xyz": "Zn 0.28 0.95 -0.40; O 0.50 -0.58 0.86; H 1.37 -0.89 0.54; H -1.37 0.89 -0.54; O 0.99 2.36 0.65; O 1.58 0.91 -1.91; Ga 0.45 -0.22 2.70; O 2.22 -1.75 -0.59; Zn 0.67 -2.90 -0.37; O -1.31 0.29 2.89; Zn -2.01 2.20 -1.38", "H's_wavenumbers_cm⁻¹": [3328, 1506, 1152, 1018, 906, 535], "formation_energy_eV": {"r²SCAN": -0.47, "HSE06": -0.41, "DD-PBE0": -0.39, "HISS": -0.32, "HSE06, relaxed": -0.39}, "to_add_for_a_free_energy_eV": {"for its H, against 0.05 bar of H₂": {"100 °C": 0.76}}}], "notes": ["At charge 0, it settled outside the places or the bonding that were searched, and the values are for where it went.", "HSE06's relaxation of the perfect film moved an atom by 0.6 Å, so its formation energies may include a change of the film's own."], "note_on_the_runs": "A run of rough relaxations has up to four, with the time of all and the steps of the longest.", "run_times": ["rough r²SCAN relaxations of a search, in our DFT code, 13 runs (168 to 170 atoms): 50 to 720 s each on 8 vCPUs (AMD EPYC).", "relaxations with a learned potential, and not DFT (170 atoms): 6 s on one shared H100.", "r²SCAN relaxation and single point, in our DFT code, 3 runs (168 to 170 atoms): 216 to 282 s each on 8 vCPUs (AMD EPYC).", "single points in HSE06, DD-PBE0, HISS, with the search for lower states, in our DFT code, 2 runs (168 to 170 atoms): 42 to 55 s each on one H200.", "HSE06 relaxation and single point, in our DFT code, 2 runs (168 to 170 atoms): 26 to 27 s each on one H200.", "r²SCAN force constants by finite differences, in our DFT code (170 atoms): 647 s on 8 vCPUs (AMD EPYC).", "the molecule H₂ in each method, in our DFT code (2 atoms): 53 s on one H200.", "single points in r²SCAN, HSE06, DD-PBE0, HISS, with the search for lower states, in our DFT code (168 atoms): 135 s on one H200.", "single points in HSE06, with the search for lower states, in our DFT code (168 atoms): 38 s on one H200."]}